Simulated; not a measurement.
{"material": "amorphous Si₆₅Mg₃₅ oxide", "family": "silicate glasses and oxynitrides", "design": {"base": "Si", "second": "Mg", "second_percent": 35, "third": null, "third_percent": 0, "fourth": null, "fourth_percent": 0, "nitrogen": 0}, "nominal_atomic_percent": {"Mg": 13.21, "O": 62.26, "Si": 24.53}, "method": "One cell of this glass, which learned potentials quenched from the melt and DFT then relaxed. One cell's values scatter about the glass's. Springs kept the hot anions from pairing. So fast a quench leaves more disorder than a real glass has, and the composition may really crystallise or unmix. VASP then calculated the cells in r²SCAN+rVV10 at one k-point, without spin. A cell counts as relaxed if no force is over 0.15 eV/Å. A learned potential proposes how the ions follow a strain or a field, and directions in which it slides are pinned. That can leave one cell's modulus a fifth too high. The moduli are Voigt's averages, an upper bound. Neighbours are counted within 1.32 times the cation's usual distance to its three nearest anions, and their means are over the cations. The mean bond length averages each kind of bond's median. The formation energy is from the elements' crystals and molecules, whose runs had their own cutoff and k-meshes, with no correction. The electrons' responses are plain r²SCAN's. The spectrum is of independent electrons on a finer mesh, with the empty bands raised by HSE06's shift. Tauc's line is fitted where α is 30,000 to 200,000 per cm, and no gap is given where it ends well below the cells' lowest transitions. The index is at 633 nm, from ε∞ in a finite field, with that spectrum's dispersion.", "check_against_measurements": {"summary": "Against measurements on dense films and bulk glasses of oxides and oxynitrides, this method's mean error, and its root-mean-square error in a change, were: density 1% low and 5% (45 cases); Young's modulus 18% low and 21% (29 cases); index 1% high and 3% (34 cases); dielectric constant κ 3% low and 37% (76 cases); Tauc gap 13% low and 23% (31 cases, and 1 with no value). Over amorphous materials of all sorts, they were 1% high and 2% for 50 bond lengths, and 1% high and 13% for 53 coordination numbers. No formation energy or thermal conductivity was compared.", "properties": {"density": {"bar": "met", "least_change_taken_as_resolved": "12%"}, "Young's modulus": {"bar": "missed, with an error in a change of 21% (23% among films), against a bar of 11% and 64% for predicting no change", "least_change_taken_as_resolved": "26%"}, "refractive index": {"bar": "missed, with an error in a change of 4.1% among films, against a bar of 3.5% and 19% for predicting no change", "least_change_taken_as_resolved": "7%"}, "dielectric constant κ": {"bar": "missed, with an error in a change of 37% (45% among films), against a bar of 15% and 90% for predicting no change", "least_change_taken_as_resolved": "57%"}, "Tauc gap": {"bar": "missed, with an error in a change of 23%, against a bar of 9% and 39% for predicting no change", "least_change_taken_as_resolved": "26%"}, "mean bond length": {"bar": "missed, with an error in a change of 2.7% among films, against a bar of 2% and 22% for predicting no change", "least_change_taken_as_resolved": "4%"}, "mean coordination number": {"bar": "missed, with an error in a change of 13% (15% among films), against a bar of 10% and 69% for predicting no change", "least_change_taken_as_resolved": "17%"}}}, "atoms_in_the_cell": {"Mg": 13, "O": 61, "Si": 24}, "density_g_per_cm3": 2.373, "youngs_modulus_gpa": 64.704, "mean_coordination": 4.108, "mean_bond_length_angstrom": 1.762, "formation_energy_ev_per_atom": -2.932, "bulk_modulus_gpa": 39.064, "shear_modulus_gpa": 26.432, "failures": [], "structure_from_the_learned_potential": {"cubic_cell_side_angstrom": 11.168, "positions_angstrom": {"Mg": [[10.131, 1.324, 6.542], [10.057, 7.226, 7.095], [7.203, 3.951, 0.341], [10.859, 7.772, 10.626], [0.654, 5.193, 2.207], [4.142, 11.026, 0.548], [3.365, 9.559, 6.931], [2.152, 0.923, 5.726], [5.176, 10.905, 9.028], [7.497, 2.525, 8.488], [10.829, 5.483, 4.907], [3.042, 11.037, 3.151], [9.44, 10.749, 9.579]], "O": [[8.254, 1.162, 9.944], [2.58, 6.844, 7.93], [0.765, 1.005, 0.213], [3.792, 9.358, 8.873], [1.064, 9.087, 8.861], [8.27, 1.188, 4.132], [2.186, 3.435, 4.026], [8.753, 4.8, 0.897], [7.282, 3.532, 4.408], [7.904, 8.301, 4.673], [2.86, 8.15, 3.185], [3.946, 0.046, 4.839], [2.252, 5.076, 9.956], [6.012, 5.596, 0.134], [2.809, 5.129, 5.991], [5.375, 8.571, 3.996], [3.943, 0.927, 10.176], [8.147, 0.817, 1.399], [6.543, 10.412, 5.379], [1.743, 3.437, 0.786], [6.937, 4.286, 9.384], [9.933, 10.747, 3.111], [8.168, 9.337, 9.473], [4.64, 5.983, 9.184], [0.602, 1.955, 2.603], [9.19, 6.271, 5.469], [6.125, 10.864, 10.932], [8.662, 7.451, 0.202], [7.334, 10.137, 2.93], [4.164, 3.471, 10.495], [3.181, 2.477, 6.227], [10.697, 8.968, 6.718], [4.259, 9.9, 2.052], [4.961, 7.255, 1.844], [1.01, 10.141, 1.905], [2.588, 7.552, 10.353], [6.239, 2.214, 0.139], [3.524, 5.23, 1.123], [2.244, 7.76, 5.645], [10.853, 6.442, 1.024], [2.994, 1.172, 1.681], [6.719, 6.015, 4.411], [10.587, 0.078, 8.008], [0.281, 2.076, 5.356], [8.81, 6.622, 2.812], [10.854, 4.087, 3.606], [5.984, 1.676, 5.598], [1.357, 11.083, 4.184], [1.741, 10.607, 6.917], [10.734, 9.807, 10.876], [4.701, 4.155, 4.656], [5.832, 4.669, 2.395], [4.83, 10.839, 7.158], [0.327, 8.718, 3.925], [0.412, 6.021, 6.62], [9.724, 7.225, 9.061], [1.096, 6.276, 3.769], [8.361, 2.201, 6.606], [7.04, 6.957, 9.246], [5.756, 1.84, 8.741], [2.285, 10.067, 10.946]], "Si": [[2.473, 9.055, 9.685], [8.431, 0.158, 2.87], [1.964, 6.365, 6.524], [7.481, 2.132, 5.211], [6.106, 4.573, 4.029], [6.78, 9.342, 4.23], [3.078, 6.341, 9.356], [1.593, 1.866, 1.333], [3.243, 3.727, 5.284], [9.217, 6.27, 1.242], [5.275, 0.222, 5.737], [4.376, 8.475, 2.733], [2.923, 4.223, 11.153], [8.348, 7.796, 9.751], [5.044, 5.724, 1.43], [0.397, 9.972, 7.56], [1.605, 7.744, 4.104], [7.232, 0.829, 0.014], [0.812, 10.555, 0.363], [4.98, 2.131, 10.098], [0.636, 2.841, 3.979], [8.18, 6.752, 4.319], [6.169, 5.677, 9.647], [0.282, 10.242, 3.364]]}}, "structure_relaxed_by_dft": {"cubic_cell_side_angstrom": 11.122, "positions_angstrom": {"Mg": [[10.116, 1.299, 6.55], [9.997, 7.177, 7.075], [7.217, 3.926, 0.309], [10.809, 7.76, 10.579], [0.567, 5.139, 2.172], [4.135, 10.994, 0.538], [3.374, 9.453, 6.884], [2.17, 0.898, 5.733], [5.144, 10.858, 8.966], [7.477, 2.518, 8.425], [10.756, 5.433, 4.892], [3.009, 11.017, 3.119], [9.405, 10.719, 9.537]], "O": [[8.228, 1.175, 9.894], [2.564, 6.826, 7.894], [0.774, 1.028, 0.179], [3.808, 9.288, 8.83], [1.06, 9.0, 8.849], [8.228, 1.185, 4.1], [2.175, 3.388, 4.033], [8.728, 4.8, 0.929], [7.286, 3.545, 4.388], [7.844, 8.286, 4.727], [2.852, 8.052, 3.126], [3.949, 0.138, 4.759], [2.221, 5.046, 9.908], [6.013, 5.571, 0.11], [2.815, 5.097, 5.979], [5.31, 8.569, 4.031], [3.907, 0.916, 10.103], [8.108, 0.804, 1.385], [6.519, 10.429, 5.378], [1.716, 3.466, 0.824], [6.951, 4.264, 9.328], [9.886, 10.681, 3.085], [8.116, 9.33, 9.41], [4.623, 5.896, 9.11], [0.595, 1.915, 2.599], [9.126, 6.227, 5.472], [6.086, 10.814, 10.876], [8.561, 7.453, 0.211], [7.285, 10.081, 2.928], [4.135, 3.453, 10.47], [3.191, 2.451, 6.246], [10.67, 8.9, 6.684], [4.23, 9.871, 2.044], [5.018, 7.251, 1.842], [1.038, 10.148, 1.9], [2.641, 7.504, 10.332], [6.204, 2.207, 0.128], [3.533, 5.25, 1.102], [2.23, 7.708, 5.595], [10.785, 6.467, 1.023], [2.998, 1.201, 1.656], [6.657, 6.011, 4.419], [10.576, 0.053, 7.995], [0.292, 2.039, 5.363], [8.751, 6.646, 2.823], [10.775, 4.029, 3.599], [5.982, 1.726, 5.62], [1.349, 11.007, 4.205], [1.769, 10.518, 6.907], [10.681, 9.783, 10.842], [4.684, 4.118, 4.629], [5.825, 4.652, 2.379], [4.756, 10.817, 7.106], [0.317, 8.645, 3.857], [0.399, 5.971, 6.598], [9.669, 7.201, 9.038], [1.069, 6.197, 3.74], [8.371, 2.203, 6.576], [6.991, 6.948, 9.172], [5.733, 1.839, 8.682], [2.286, 10.022, 10.896]], "Si": [[2.49, 8.997, 9.65], [8.391, 0.143, 2.852], [1.95, 6.325, 6.492], [7.478, 2.145, 5.188], [6.084, 4.559, 4.012], [6.73, 9.326, 4.255], [3.074, 6.296, 9.308], [1.583, 1.876, 1.325], [3.241, 3.688, 5.282], [9.148, 6.294, 1.252], [5.238, 0.286, 5.712], [4.364, 8.445, 2.723], [2.906, 4.224, 11.121], [8.286, 7.79, 9.709], [5.061, 5.72, 1.414], [0.417, 9.895, 7.539], [1.593, 7.671, 4.049], [7.198, 0.822, 0.001], [0.82, 10.53, 0.351], [4.944, 2.123, 10.037], [0.625, 2.8, 3.977], [8.12, 6.745, 4.333], [6.159, 5.645, 9.58], [0.281, 10.186, 3.351]]}}, "run_times": ["melt and quench on the learned potential PET-MAD-S 1.6 (with VASP's single points, to correct its pressure), 6 runs (98 to 101 atoms): 5,406 to 7,275 s each on 4 vCPUs (AMD EPYC).", "r²SCAN+rVV10 relaxation in VASP, 6 runs (98 to 101 atoms): 171 to 819 s each on 16 vCPUs (AMD EPYC, Intel Xeon).", "r²SCAN response to a field in VASP, 4 runs (98 to 101 atoms): 631 to 1,241 s each on 16 vCPUs (AMD EPYC, Intel Xeon).", "r²SCAN+rVV10 force constants in VASP, 4 runs (98 to 101 atoms): 439 to 648 s each on 16 vCPUs (AMD EPYC).", "r²SCAN+rVV10 elastic constants in VASP, 6 runs (98 to 101 atoms): 573 to 775 s each on 16 vCPUs (AMD EPYC, Intel Xeon).", "HSE06 levels in VASP, 4 runs (98 to 101 atoms): 84 to 129 s each on 16 vCPUs (AMD EPYC, Intel Xeon).", "r²SCAN optical spectrum in VASP, 4 runs (98 to 101 atoms): 299 to 518 s each on 16 vCPUs (AMD EPYC, Intel Xeon)."]}